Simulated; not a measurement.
{"formula": "Ba2MnSe3", "space_group": "Pnma", "property": "relaxed structure and formation energy", "method": {"name": "r²SCAN+rVV10", "program": "dft", "known_error": "On compounds with a large volume per atom in our tests, it missed measured formation enthalpies by 0.06 eV per atom and volumes by 1.7% on average. Its competing phases and elements may have used one too. Put on one zero, their energies agreed within 0.13 meV per atom in nine of ten, but about one magnetic run in fifty ended in another state."}, "notes": ["A learned potential took the relaxation's first steps, and DFT finished it. No distortion of lower symmetry was looked for, except any that an order of spins or orbitals brings, so the crystal may be unstable against one.", "The hull is built from a list of measured and predicted phases of these elements, in the same method. Most of those were relaxed by a learned potential and then loosely by DFT, which in a few left the potential's cell as it was.", "In our tests the cohesive energies of 22 transition metals missed by 0.4 eV per atom on average, and a compound carries its elements' errors in proportion.", "A label such as Ba1 counts that element's sites, in the structure's order.", "The formation energy is relative to bcc Ba, antiferromagnetic δ-Mn (lower in r²SCAN+rVV10 than its usual form) and trigonal Se.", "Our list of phases has no other structure of this formula, so none was compared.", "Its gap is called direct or indirect in the zone of the magnetic cell, which is twice as large as the crystal's primitive cell and folds its bands.", "Without a U, the gap in r²SCAN+rVV10 of a compound with moments on an open d shell can be several times too narrow.", "r²SCAN+rVV10 can choose the wrong magnetic order, or give one to a crystal that really has none."], "values": {"formation_energy_eV_per_atom": -1.943, "energy_above_hull_meV_per_atom": 0, "cohesive_energy_eV_per_atom": 4.61, "band_gap_eV": 1.87, "gap_is_direct": true, "least_direct_gap_eV": 1.87, "density_g_per_cm3": 5.22, "volume_Å3_per_atom": 30.02, "magnetic_order": "antiferromagnetic", "kind_of_order_is_decided_in_this_method": true, "net_moment_μB_per_formula_unit": 0.0, "dimensions_of_bonding": 3, "is_polar": false, "nearest_neighbours_Å": {"Mn–Se": 2.51, "Ba–Se": 3.21}, "neighbours": {"Ba1": "7 Se at 3.28 to 3.39 Å", "Ba2": "7 Se at 3.21 to 3.45 Å", "Mn": "4 Se (1 at 2.51, 1 at 2.52 and 2 at 2.58 Å) [MnSe₄ tetrahedron, angles 104 to 120°]", "Se1": "2 Mn at 2.58 Å (120° apart) and 4 Ba (1 at 3.39, 2 at 3.40 and 1 at 3.45 Å)", "Se2": "1 Mn at 2.52 Å and 5 Ba (2 at 3.28, 2 at 3.29 and 1 at 3.30 Å)", "Se3": "1 Mn at 2.51 Å and 5 Ba (2 at 3.21, 2 at 3.37 and 1 at 3.39 Å)"}, "shortest_distances_of_other_pairs_Å": {"Ba–Mn": 3.74}, "lowest_mixture_of_other_formulas": [{"formula": "BaSe", "space_group": "Fm-3m", "share_of_atoms": 0.667, "formation_energy_eV_per_atom": -2.395, "structure_is_from": "the Materials Project"}, {"formula": "MnSe", "space_group": "P6_3/mmc", "share_of_atoms": 0.333, "formation_energy_eV_per_atom": -0.93, "structure_is_from": "the Materials Project"}], "energy_above_that_mixture_meV_per_atom": -36}, "measured": ["Measured at an unlisted temperature: a = 9.135 Å, b = 4.471 Å and c = 17.736 Å (Steinfink and Grey, Inorganic Chemistry 10, 691, 1971; COD 4344296). The relaxed volume is 0.5% smaller. In the measured cell, the relaxed fractional coordinates put every atom within 0.06 Å of its measured place.", "Measured: volume 30.18 Å³/atom (diffraction)."], "structure": {"cell": {"a": 9.117, "b": 4.46, "c": 17.721}, "sites": [["Ba", "4c", 0.0813, 0.25, 0.2129], ["Ba", "4c", 0.2436, 0.25, 0.9568], ["Mn", "4c", 0.1278, 0.25, 0.6336], ["Se", "4c", -0.0016, 0.25, 0.3996], ["Se", "4c", 0.1827, 0.25, 0.7731], ["Se", "4c", 0.3757, 0.25, 0.572]], "relaxed_in": "r²SCAN+rVV10", "before_relaxation": {"source": "a measured one from the Crystallography Open Database", "space_group": "Pnma", "cell": {"a": 9.135, "b": 4.471, "c": 17.736}, "sites": [["Ba", "4c", 0.081, 0.25, 0.2137], ["Ba", "4c", 0.2411, 0.25, 0.9571], ["Mn", "4c", 0.1262, 0.25, 0.6331], ["Se", "4c", 0.0033, 0.25, 0.4011], ["Se", "4c", 0.1828, 0.25, 0.7732], ["Se", "4c", 0.3759, 0.25, 0.5722]]}}, "notes_on_the_results": {"notes": ["The relaxed crystal is itself among the listed phases, one from the Materials Project, and the Materials Project or the COD lists a sample in its space group."]}, "run_times": {"relaxation_and_ground_state": ["r²SCAN+rVV10 single point, 4 runs (24 atoms, 12 k-points, spin-polarised): from 28 s to 38 s (both of those: light settings) on 4 vCPUs (AMD EPYC), summing to 2.3 min.", "r²SCAN+rVV10 single point, 11 runs (spin-polarised): from 10 s (24 atoms, 12 k-points, light settings) to 51 s (48 atoms, 36 k-points) on 16 vCPUs (AMD EPYC), summing to 4.1 min.", "r²SCAN+rVV10 relaxation, 2 runs (spin-polarised, 5 steps): 24 s (24 atoms, 12 k-points) and 37 s (48 atoms, 8 k-points) on 16 vCPUs (AMD EPYC).", "r²SCAN+rVV10 single point with band energies, 2 runs (48 atoms, 36 k-points, spin-polarised): 65 s (bands at 5 k-points) and 2.5 min (bands at 34 k-points) on 16 vCPUs (AMD EPYC).", "Together these used 2.5 vCPU-hours."]}}